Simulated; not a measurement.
{"series": "GaN with n Sc on cation sites, in a cell of 48 formula units, with the dopants in quasi-random arrangement 2, stress-free", "what_changes": "the number n", "about": "These values are gathered from the members' own records, and the series may have further members that aren't given here. A pair of members is compared in the methods that have both. The methods disagree on it if two put it in opposite orders, each by more than any stated margin, and it's otherwise too close to tell if one is within that margin. Signs are counted likewise. A percentage is null where the mean size is within the margin. Agreement between methods doesn't show that they're right.", "quantities": [{"quantity": "the rock salt phase's energy over the wurtzite phase's, in meV per formula unit", "methods_and_checks": ["DFT, from structures that the learned potential PET-MAD proposed. Each semilocal functional has its own relaxations, and any other method is a single point on those of r²SCAN+rVV10. Rock salt's cations are always quasi-random. The nearest checks against measurements follow, for r²SCAN+rVV10. The dopant's share past which rock salt is lower than wurtzite, against where it first appears in films: 33% off on 4 values (mark 25%). This missed our marks. It's 49% against 35 to 40% in AlScN, 37% against 58% in ZnMgO, and 19% against 30% in AlCrN."], "members": [{"member": "n = 0 (Ga48N48)", "r²SCAN+rVV10": 891.3, "r²SCAN": 947.1, "PBEsol": 860.5, "LDA": 880.6, "HSE06": 955.1, "RPA@r²SCAN": 882.7}, {"member": "n = 8 (Ga40Sc8N48)", "r²SCAN+rVV10": 606.0, "r²SCAN": 662.3, "PBEsol": 577.9, "LDA": 582.2, "HSE06": 670.6}, {"member": "n = 12 (Ga36Sc12N48)", "r²SCAN+rVV10": 479.1, "r²SCAN": 535.4, "PBEsol": 453.4, "LDA": 450.8, "HSE06": 542.6}, {"member": "n = 16 (Ga32Sc16N48)", "r²SCAN+rVV10": 361.5, "r²SCAN": 417.6, "PBEsol": 339.3, "LDA": 330.7, "HSE06": 423.2}, {"member": "n = 20 (Ga28Sc20N48)", "r²SCAN+rVV10": 237.3, "r²SCAN": 293.7, "PBEsol": 219.6, "LDA": 203.7, "HSE06": 298.2}, {"member": "n = 24 (Ga24Sc24N48)", "r²SCAN+rVV10": 133.8, "r²SCAN": 189.4, "PBEsol": 118.7, "LDA": 98.5, "HSE06": 191.5}], "agreement": {"margin": 2.0, "all methods": {"on_each_member's_sign": {"agree": 6, "disagree": 0}, "on_each_pair's_order": {"agree": 15, "disagree": 0}}, "r²SCAN against r²SCAN+rVV10": {"on_each_member's_sign": {"agree": 6, "disagree": 0}, "on_each_pair's_order": {"agree": 15, "disagree": 0}, "mean_difference": 56.1, "mean_absolute_difference_as_percent_of_the_mean_size": 12.4, "mean_absolute_difference_in_changes_between_members_as_percent_of_their_mean_size": 0.1}, "PBEsol against r²SCAN+rVV10": {"on_each_member's_sign": {"agree": 6, "disagree": 0}, "on_each_pair's_order": {"agree": 15, "disagree": 0}, "mean_difference": -23.3, "mean_absolute_difference_as_percent_of_the_mean_size": 5.2, "mean_absolute_difference_in_changes_between_members_as_percent_of_their_mean_size": 2.3}, "LDA against r²SCAN+rVV10": {"on_each_member's_sign": {"agree": 6, "disagree": 0}, "on_each_pair's_order": {"agree": 15, "disagree": 0}, "mean_difference": -27.1, "mean_absolute_difference_as_percent_of_the_mean_size": 6.0, "mean_absolute_difference_in_changes_between_members_as_percent_of_their_mean_size": 3.1}, "HSE06 against r²SCAN+rVV10": {"on_each_member's_sign": {"agree": 6, "disagree": 0}, "on_each_pair's_order": {"agree": 15, "disagree": 0}, "mean_difference": 62.0, "mean_absolute_difference_as_percent_of_the_mean_size": 13.7, "mean_absolute_difference_in_changes_between_members_as_percent_of_their_mean_size": 0.9}}}, {"quantity": "the wurtzite phase's gap, in eV", "methods_and_checks": ["DFT, from structures that the learned potential PET-MAD proposed. Each semilocal functional has its own relaxations, and any other method is a single point on those of r²SCAN+rVV10. The gap counts a defect's level. The nearest checks against measurements follow. The HSE06 gap, against AlScN, AlBN, AlYN and ZnMgO films: 12% off on 13 values (mark 10%); the changes are 39% off; 7 of 8 go the right way. This missed our marks."], "members": [{"member": "n = 0 (Ga48N48)", "r²SCAN+rVV10": 2.37, "r²SCAN": 2.36, "PBEsol": 1.89, "LDA": 2.13, "HSE06": 3.26, "G₀W₀@r²SCAN": 3.6}, {"member": "n = 8 (Ga40Sc8N48)", "r²SCAN+rVV10": 2.7, "r²SCAN": 2.7, "PBEsol": 2.25, "LDA": 2.48, "HSE06": 3.55}, {"member": "n = 12 (Ga36Sc12N48)", "r²SCAN+rVV10": 2.82, "r²SCAN": 2.82, "PBEsol": 2.37, "LDA": 2.59, "HSE06": 3.65}, {"member": "n = 16 (Ga32Sc16N48)", "r²SCAN+rVV10": 2.9, "r²SCAN": 2.91, "PBEsol": 2.46, "LDA": 2.66, "HSE06": 3.71}, {"member": "n = 20 (Ga28Sc20N48)", "r²SCAN+rVV10": 2.99, "r²SCAN": 3.01, "PBEsol": 2.55, "LDA": 2.73, "HSE06": 3.79}, {"member": "n = 24 (Ga24Sc24N48)", "r²SCAN+rVV10": 3.03, "r²SCAN": 3.08, "PBEsol": 2.59, "LDA": 2.69, "HSE06": 3.81}], "agreement": {"margin": 0.03, "all methods": {"on_each_member's_sign": {"agree": 6, "disagree": 0}, "on_each_pair's_order": {"agree": 13, "disagree": 1, "too_close_to_tell": 1}}, "r²SCAN against r²SCAN+rVV10": {"on_each_member's_sign": {"agree": 6, "disagree": 0}, "on_each_pair's_order": {"agree": 15, "disagree": 0}, "mean_difference": 0.0117, "mean_absolute_difference_as_percent_of_the_mean_size": 0.5, "mean_absolute_difference_in_changes_between_members_as_percent_of_their_mean_size": 8.7}, "PBEsol against r²SCAN+rVV10": {"on_each_member's_sign": {"agree": 6, "disagree": 0}, "on_each_pair's_order": {"agree": 15, "disagree": 0}, "mean_difference": -0.45, "mean_absolute_difference_as_percent_of_the_mean_size": 16.1, "mean_absolute_difference_in_changes_between_members_as_percent_of_their_mean_size": 5.6}, "LDA against r²SCAN+rVV10": {"on_each_member's_sign": {"agree": 6, "disagree": 0}, "on_each_pair's_order": {"agree": 13, "disagree": 1, "too_close_to_tell": 1}, "mean_difference": -0.255, "mean_absolute_difference_as_percent_of_the_mean_size": 9.1, "mean_absolute_difference_in_changes_between_members_as_percent_of_their_mean_size": 16.2}, "HSE06 against r²SCAN+rVV10": {"on_each_member's_sign": {"agree": 6, "disagree": 0}, "on_each_pair's_order": {"agree": 14, "disagree": 0, "too_close_to_tell": 1}, "mean_difference": 0.827, "mean_absolute_difference_as_percent_of_the_mean_size": 29.5, "mean_absolute_difference_in_changes_between_members_as_percent_of_their_mean_size": 16.9}}}, {"quantity": "the barrier to uniform reversal by the layered hexagonal structure, in meV per formula unit", "methods_and_checks": ["DFT, from structures that the learned potential PET-MAD proposed. Each semilocal functional has its own relaxations, and any other method is a single point on those of r²SCAN+rVV10. A barrier is its top over the starting state, so it leaves out the larger climb from any lower structure on the way. Barriers have no measured values. The nearest checks against measurements follow, for r²SCAN+rVV10. The steepest slope of a uniform reversal's energy against its polarisation, in stress-free cells, against alloy films' coercive fields: 4.0 times as large on 9 values (mark 50%). This missed our marks. In clamped AlScN it's 6 times. Films switch by nuclei and moving walls. That slope's relative changes, against those of coercive fields: the changes are 39% off; 12 of 14 go the right way. This met our marks."], "members": [{"member": "n = 0 (Ga48N48)", "r²SCAN+rVV10": 490.2, "r²SCAN": 495.4, "PBEsol": 468.1, "LDA": 487.0, "HSE06": 489.7, "RPA@r²SCAN": 488.3}, {"member": "n = 8 (Ga40Sc8N48)", "r²SCAN+rVV10": 336.9, "r²SCAN": 346.4, "PBEsol": 316.3, "LDA": 324.6, "HSE06": 343.2}, {"member": "n = 12 (Ga36Sc12N48)", "r²SCAN+rVV10": 265.8, "r²SCAN": 276.5, "PBEsol": 246.1, "LDA": 249.9, "HSE06": 274.0}, {"member": "n = 16 (Ga32Sc16N48)", "r²SCAN+rVV10": 202.6, "r²SCAN": 213.9, "PBEsol": 184.4, "LDA": 184.4, "HSE06": 211.6}, {"member": "n = 20 (Ga28Sc20N48)", "r²SCAN+rVV10": 137.2, "r²SCAN": 149.2, "PBEsol": 120.7, "LDA": 116.8, "HSE06": 146.7}, {"member": "n = 24 (Ga24Sc24N48)", "r²SCAN+rVV10": 76.1, "r²SCAN": 87.8, "PBEsol": 61.4, "LDA": 55.1, "HSE06": 85.0}], "agreement": {"margin": 2.0, "all methods": {"on_each_member's_sign": {"agree": 6, "disagree": 0}, "on_each_pair's_order": {"agree": 15, "disagree": 0}}, "r²SCAN against r²SCAN+rVV10": {"on_each_member's_sign": {"agree": 6, "disagree": 0}, "on_each_pair's_order": {"agree": 15, "disagree": 0}, "mean_difference": 10.1, "mean_absolute_difference_as_percent_of_the_mean_size": 4.0, "mean_absolute_difference_in_changes_between_members_as_percent_of_their_mean_size": 1.5}, "PBEsol against r²SCAN+rVV10": {"on_each_member's_sign": {"agree": 6, "disagree": 0}, "on_each_pair's_order": {"agree": 15, "disagree": 0}, "mean_difference": -18.6, "mean_absolute_difference_as_percent_of_the_mean_size": 7.4, "mean_absolute_difference_in_changes_between_members_as_percent_of_their_mean_size": 1.9}, "LDA against r²SCAN+rVV10": {"on_each_member's_sign": {"agree": 6, "disagree": 0}, "on_each_pair's_order": {"agree": 15, "disagree": 0}, "mean_difference": -15.2, "mean_absolute_difference_as_percent_of_the_mean_size": 6.0, "mean_absolute_difference_in_changes_between_members_as_percent_of_their_mean_size": 4.2}, "HSE06 against r²SCAN+rVV10": {"on_each_member's_sign": {"agree": 6, "disagree": 0}, "on_each_pair's_order": {"agree": 15, "disagree": 0}, "mean_difference": 6.9, "mean_absolute_difference_as_percent_of_the_mean_size": 2.8, "mean_absolute_difference_in_changes_between_members_as_percent_of_their_mean_size": 2.2}}}, {"quantity": "the barrier on the lowest free path found, in meV per formula unit", "methods_and_checks": ["DFT, from structures that the learned potential PET-MAD proposed. Each semilocal functional has its own relaxations, and any other method is a single point on those of r²SCAN+rVV10. A barrier is its top over the starting state, so it leaves out the larger climb from any lower structure on the way. On a free path the rows of atoms needn't reverse in step, so its barrier depends on the cell's size. The main method is r²SCAN+rVV10. The other methods have only the saddle that is highest in the main one. Barriers have no measured values. The nearest checks against measurements follow, for r²SCAN+rVV10. The steepest slope of a uniform reversal's energy against its polarisation, in stress-free cells, against alloy films' coercive fields: 4.0 times as large on 9 values (mark 50%). This missed our marks. In clamped AlScN it's 6 times. Films switch by nuclei and moving walls. That slope's relative changes, against those of coercive fields: the changes are 39% off; 12 of 14 go the right way. This met our marks."], "members": [{"member": "n = 0 (Ga48N48)", "r²SCAN+rVV10": 126.2, "r²SCAN": 120.0, "PBEsol": 118.5, "LDA": 126.6, "HSE06": 116.4}, {"member": "n = 8 (Ga40Sc8N48)", "r²SCAN+rVV10": 100.0, "r²SCAN": 94.9, "PBEsol": 93.5, "LDA": 99.3, "HSE06": 91.9}, {"member": "n = 12 (Ga36Sc12N48)", "r²SCAN+rVV10": 93.9, "r²SCAN": 89.3, "PBEsol": 87.6, "LDA": 92.9, "HSE06": 86.4}, {"member": "n = 16 (Ga32Sc16N48)", "r²SCAN+rVV10": 86.6, "r²SCAN": 82.7, "PBEsol": 80.4, "LDA": 85.4, "HSE06": 80.4}, {"member": "n = 20 (Ga28Sc20N48)", "r²SCAN+rVV10": 72.4, "r²SCAN": 70.2, "PBEsol": 67.2, "LDA": 70.0, "HSE06": 69.3}, {"member": "n = 24 (Ga24Sc24N48)", "r²SCAN+rVV10": 51.1, "r²SCAN": 55.3, "PBEsol": 45.5, "LDA": 41.5, "HSE06": 55.0}], "agreement": {"margin": 2.0, "all methods": {"on_each_member's_sign": {"agree": 6, "disagree": 0}, "on_each_pair's_order": {"agree": 15, "disagree": 0}}, "r²SCAN against r²SCAN+rVV10": {"on_each_member's_sign": {"agree": 6, "disagree": 0}, "on_each_pair's_order": {"agree": 15, "disagree": 0}, "mean_difference": -2.97, "mean_absolute_difference_as_percent_of_the_mean_size": 4.9, "mean_absolute_difference_in_changes_between_members_as_percent_of_their_mean_size": 13.2}, "PBEsol against r²SCAN+rVV10": {"on_each_member's_sign": {"agree": 6, "disagree": 0}, "on_each_pair's_order": {"agree": 15, "disagree": 0}, "mean_difference": -6.25, "mean_absolute_difference_as_percent_of_the_mean_size": 7.1, "mean_absolute_difference_in_changes_between_members_as_percent_of_their_mean_size": 3.3}, "LDA against r²SCAN+rVV10": {"on_each_member's_sign": {"agree": 6, "disagree": 0}, "on_each_pair's_order": {"agree": 15, "disagree": 0}, "mean_difference": -2.42, "mean_absolute_difference_as_percent_of_the_mean_size": 2.9, "mean_absolute_difference_in_changes_between_members_as_percent_of_their_mean_size": 11.9}, "HSE06 against r²SCAN+rVV10": {"on_each_member's_sign": {"agree": 6, "disagree": 0}, "on_each_pair's_order": {"agree": 15, "disagree": 0}, "mean_difference": -5.13, "mean_absolute_difference_as_percent_of_the_mean_size": 7.3, "mean_absolute_difference_in_changes_between_members_as_percent_of_their_mean_size": 18.2}}}, {"quantity": "the polarisation that reverses by the layered hexagonal structure, in μC/cm²", "methods_and_checks": ["DFT, from structures that the learned potential PET-MAD proposed. Each semilocal functional has its own relaxations, and any other method is a single point on those of r²SCAN+rVV10. The nearest checks against measurements follow, for r²SCAN+rVV10. The polarisation, against the remanent one of AlScN, AlBN, AlYN, AlGdN, GaScN and ZnMgO films: 7% off on 15 values (mark 10%); the changes are 37% off; 6 of 6 go the right way. This met our marks."], "members": [{"member": "n = 0 (Ga48N48)", "r²SCAN+rVV10": 134.2, "r²SCAN": 133.5, "PBEsol": 133.7, "LDA": 136.6}, {"member": "n = 8 (Ga40Sc8N48)", "r²SCAN+rVV10": 126.3, "r²SCAN": 125.8, "PBEsol": 126.2, "LDA": 128.6}, {"member": "n = 12 (Ga36Sc12N48)", "r²SCAN+rVV10": 121.3, "r²SCAN": 121.1, "PBEsol": 121.5, "LDA": 123.7}, {"member": "n = 16 (Ga32Sc16N48)", "r²SCAN+rVV10": 115.8, "r²SCAN": 115.9, "PBEsol": 116.0, "LDA": 117.8}, {"member": "n = 20 (Ga28Sc20N48)", "r²SCAN+rVV10": 109.8, "r²SCAN": 110.5, "PBEsol": 110.1, "LDA": 111.0}, {"member": "n = 24 (Ga24Sc24N48)", "r²SCAN+rVV10": 99.7, "r²SCAN": 102.3, "PBEsol": 99.6, "LDA": 96.6}], "agreement": {"margin": 0.3, "all methods": {"on_each_member's_sign": {"agree": 6, "disagree": 0}, "on_each_pair's_order": {"agree": 15, "disagree": 0}}, "r²SCAN against r²SCAN+rVV10": {"on_each_member's_sign": {"agree": 6, "disagree": 0}, "on_each_pair's_order": {"agree": 15, "disagree": 0}, "mean_difference": 0.333, "mean_absolute_difference_as_percent_of_the_mean_size": 0.7, "mean_absolute_difference_in_changes_between_members_as_percent_of_their_mean_size": 9.0}, "PBEsol against r²SCAN+rVV10": {"on_each_member's_sign": {"agree": 6, "disagree": 0}, "on_each_pair's_order": {"agree": 15, "disagree": 0}, "mean_difference": 0.0, "mean_absolute_difference_as_percent_of_the_mean_size": 0.2, "mean_absolute_difference_in_changes_between_members_as_percent_of_their_mean_size": 2.3}, "LDA against r²SCAN+rVV10": {"on_each_member's_sign": {"agree": 6, "disagree": 0}, "on_each_pair's_order": {"agree": 15, "disagree": 0}, "mean_difference": 1.2, "mean_absolute_difference_as_percent_of_the_mean_size": 1.9, "mean_absolute_difference_in_changes_between_members_as_percent_of_their_mean_size": 13.8}}}]}